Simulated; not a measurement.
{"formula": "SrGaOsO5", "space_group": "C2/c", "property": "magnetic ground state among collinear orders", "method": {"name": "r²SCAN", "program": "dft", "known_error": "On insulators without a U in our tests, it told rightly whether a magnet has a net moment or is an antiferromagnet in 124 of 135, missed measured ordered moments by 0.4 μB on average, and gave an order to 9 of 22 that really have none. Its competing phases and elements may have used any of our builds. Put on one zero, their energies agreed within 0.13 meV per atom in nine of ten, but about one magnetic run in fifty ended in another state."}, "notes": ["The moments are spins alone, and a site's is that within a sphere whose radius is about 0.4 of its atom's shortest bond. That holds only a third to three quarters of a 4d or 5d ion's spin.", "A label such as O2 counts that element's sites, in the structure's order.", "The values with spin–orbit coupling rest on a further run, with no atom moved and the spins started along c. All the others leave it out.", "With spin–orbit coupling a gap in r²SCAN is usually too narrow, so it needn't be nearer the real one than the gap without.", "The magnetic orders were compared without spin–orbit coupling, which is strong on Os, and can change which is lowest."], "caution": "Some of these results are doubtful; see the notes after them.", "values": {"magnetic_order": "antiferromagnetic", "kind_of_order_is_decided_in_this_method": true, "net_moment_μB_per_formula_unit": 0.0, "site_moments_μB": {"Os": [1.17, -1.17], "O2": [0.08, -0.08], "O3": [0.09, -0.09]}, "with_spin_orbit": {"sizes_of_spin_moments_μB": {"Os": 1.13}}, "without_it_on_the_same_k_points": {"sizes_of_spin_moments_μB": {"Os": 1.17}}, "list_of_orders": [{"order": "the ground state's order (spins opposed in all of the Os–Os pairs at 3.64 Å and all at 5.73 Å)", "energy_meV_per_magnetic_atom": -214}, {"order": "spins opposed in all of the Os–Os pairs at 3.64 Å and half at 5.73 Å", "energy_meV_per_magnetic_atom": -204}, {"order": "spins opposed in all of the Os–Os pairs at 3.64 Å and none at 5.73 Å", "energy_meV_per_magnetic_atom": -196}, {"order": "spins opposed in half of the Os–Os pairs at 3.64 Å and all at 5.73 Å", "energy_meV_per_magnetic_atom": -127}, {"order": "parallel spins", "energy_meV_per_magnetic_atom": 0}]}, "structure": {"cell": {"a": 6.808, "b": 9.193, "c": 7.308, "beta": 113.89}, "sites": [["Sr", "4e", 0, 0.3337, 0.25], ["Ga", "4e", 0, 0.6909, 0.25], ["Os", "4a", 0, 0, 0], ["O", "4e", 0, 0.0562, 0.25], ["O", "8f", 0.0995, 0.1998, 0.5952], ["O", "8f", 0.199, 0.4372, 0.9218]], "relaxed_in": "r²SCAN", "starting_structure": "a calculated one from the Alexandria database"}, "ground_state": {"method": "r²SCAN", "program": "dft", "energy_above_hull_meV_per_atom": 0}, "notes_on_the_results": {"notes": ["By their coarse meshes of k-points, the list's energies can be several meV off.", "Spins are opposed in all of the Os–Os pairs at 3.65 Å. The spins form alternating (1 0 −1) layers, 2.9 Å apart. The pairs that O bridges at over 140° are Os–O–Os at 3.65 Å (148°), all opposed.", "This is the lowest state found from ten collinear starts. The list's distances and energies, per Os, are from rougher runs with fewer k-points, on the structure relaxed from parallel spins. With the two compared states relaxed and with the full k-points, this state lies 223 meV per Os below parallel spins. The list leaves out further states, from −118 up. In the list, the state at 0 is a metal.", "The ground state's band edges weren't searched for again with spin–orbit coupling, so its gap with that may be too wide.", "Without a U, the gap in r²SCAN of a compound with moments on an open d shell can be several times too narrow."]}}